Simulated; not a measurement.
{"formula": "LiPSeS2", "space_group": "C2/m", "property": "spin–orbit splittings at the band edges", "method": {"name": "r²SCAN with spin–orbit coupling", "program": "dft", "known_error": "In our tests on 11 semiconductors with no atom heavier than tellurium, r²SCAN's split-off energies were typically 5% under the measured ones (in Carrier and Wei, arXiv:cond-mat/0403409), while its gaps are usually too narrow, and its spin splittings have had only one test against measurement (Sakano et al., arXiv:1205.3005)."}, "notes": ["The bands, and so the gap, were made self-consistent with spin–orbit coupling, with no atom moved.", "The crystal has an inversion, which with time reversal keeps every level twofold, so no band's spins are split.", "Coordinates of k are in the reciprocal axes of the conventional cell.", "The remaining notes are on the crystal's structure and ground state.", "The gap in r²SCAN is typically 20 to 30% too narrow, by our tests."], "structure": {"cell": {"a": 11.192, "b": 7.226, "c": 6.497, "beta": 123.2}, "sites": [["Li", "4g", 0, 0.2383, 0], ["P", "4i", 0.1579, 0, 0.5705], ["Se", "4h", 0, 0.234, 0.5], ["S", "4i", 0.1968, 0, 0.3037], ["S", "4i", 0.3232, 0, 0.9162]], "relaxed_in": "r²SCAN", "starting_structure": "a calculated one, made by putting other elements into a structure from the Materials Project or the Crystallography Open Database and relaxing it with the learned potential PET-OMat"}, "values": {"r²SCAN_gap_without_the_coupling_eV": 1.69, "r²SCAN_gap_with_the_coupling_eV": 1.69, "valence_top_at": "Γ", "conduction_bottom_at": "zone-boundary point k = (0, 0, 0.5)", "valence_spin_splitting_meV": 0, "valence_spin_splitting_coefficient_α_eV_Å": 0, "conduction_spin_splitting_meV": 0, "conduction_spin_splitting_coefficient_α_eV_Å": 0}, "ground_state": {"method": "r²SCAN", "program": "dft", "energy_above_hull_meV_per_atom": 33, "magnetic_order": "none"}, "notes_on_the_results": {"notes": ["Without the coupling, neither edge is a threefold level that lies clear of the other bands, so no split-off energy is given."]}, "run_times": {"this_property": ["r²SCAN+SOC single point with band energies (10 atoms, 48 k-points, with a search for the band edges over many further k-points): 11 s on 16 vCPUs (Intel Xeon)."]}}